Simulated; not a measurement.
{"film": "amorphous Ga–Zn oxide (Ga:Zn = 1:1)", "defect": "two H in an oxygen vacancy", "method": "Plane-wave PAW DFT in VASP 6.6.1, with the potentials In_d, Ga_d_GW, Zn, O and H, at 450 eV, in a periodic amorphous cell of about 72 metal atoms, made self-consistent at the one k-point (¼, ¼, ¼). Each run begins with a rough one in PBEsol, which in a charged cell gives a BRMIX warning, as it starts from neutral atoms. Every run is a single point at a structure that r²SCAN relaxed in our DFT code, in a cell that a learned potential had quenched. A defect's structure is a minimum from a search about one site. It needn't be the lowest there, nor its charge the stable one. The cell has one defect for about 100 O, and a uniform background cancels any charge. Its O are matched to the perfect film's by the least movement, which also names any vacant site, and a distance from the defect is from the nearest of that site and its H. r²SCAN and LAK are meta-GGAs, and HSE06 is a screened hybrid. A quadrupole coupling, as NMR sees it, is C_Q = eQV_zz/h, where V_zz is the largest principal value in size of the electric field gradient at the nucleus, with the atoms at rest and no spin. η is that tensor's asymmetry, from 0 to 1, and near 1 the sign of C_Q means little. Q is 2.85783 for ²H, −25.58 for ¹⁷O, 772 for ¹¹⁵In, 107 for ⁷¹Ga and 122 for ⁶⁷Zn, in mb (Pyykkö, Mol. Phys. 116, 1328, 2018), the last good to 8%. The cores are frozen, so their polarisation is left out. The atoms described are any H, any hydroxyl's O, the nearest metal to any H on metal and, where electrons are trapped, the nearby metal or pair of metals whose spheres gain most s electrons in r²SCAN. Beside an H, those must also match the metals that hold the electrons in our DFT code. If that leaves no O or no metal, the most changed one is added, which is that within 4 Å whose 1s level the defect moves most, up or down. In, Ga and Zn count as bonded to O within 2.65, 2.35 and 2.5 Å, and to H within 2.45, 2.2 and 2.25, and H to O within 1.3.", "film's_making": "The film is modelled by 8 cubic, periodic and stoichiometric cells of 162 atoms, with no surface and no hydrogen of their own. A learned potential cooled each from a melt, at 10 K/ps from 1,900 to 700 K, at no pressure. r²SCAN relaxed the cells to zero pressure, though a cube keeps a shear stress of about 1 GPa, and aged them: it put a vacancy (neutral, and +2) or a proton at each O, or a hydride beside each metal atom, relaxed, undid that and relaxed again, and kept any form that was over 0.04 eV lower with no O–O or metal–metal bond. A wider search can still find lower ones. A sputtered or ALD film isn't made so, and its structure may differ.", "known_errors": "Against PySCF's r²SCAN with all electrons in 11 small molecules, the gradients at In, Ga and Zn were on average 10 to 12% too small with the usual potentials, and 2 to 4% with semicore ones, which free the next s and p shells. With either they were about 4% too small at O, and 3% too large at H. In four cells of amorphous InGaZnO₄, semicore potentials raised In's by 10%, Ga's by 9% and Zn's by 4%. No value here is corrected for that. In five defects' cells with the usual potentials, a cutoff of 600 eV or four k-points moved an element's in r²SCAN by under 1% on average. No larger cell was tried, and no second code has repeated a film.", "lab_check": "Against seven measured couplings of Zn, Ga and O in crystalline oxides and hydroxides, r²SCAN's median miss was 20%, which misses our bar of 15%, LAK's 20% and HSE06's 18%. r²SCAN's were 20 to 26% too small at three Ga, 43% at the one Zn, and up to 17% too large at three O. With semicore potentials, which we tried afterwards, its median miss was 18%. We found none at In or H, or in a film.", "series": "Quadrupole couplings: pairs of H in oxygen vacancies in amorphous Ga–Zn oxide (Ga:Zn = 1:1)", "cell": {"name": "cell 8, site 152", "atoms_with_no_defect": "Ga36 Zn36 O90", "side_Å": 12.65, "film's_density_g/cm³": 5.17}, "charge": "0", "hydrogen_is": "two H on metals", "metals_about_the_vacant_site_in_the_perfect_film": "Ga2Zn", "atoms_within_4_Å_of_the_defect_or_described_below,_by_their_numbers_in_this_cell,_xyz_in_Å": "the vacant site: 0.44 -0.19 -1.54; H 161: 0.00 0.00 0.00; H 162: 0.32 -0.29 -2.03; Ga 19: 1.12 -0.67 -3.32; Zn 66: 1.46 0.39 0.56; Ga 28: -1.04 0.63 -1.19; O 115: -1.26 2.14 -0.14; O 103: -1.37 1.37 -2.87; O 119: -2.39 -0.52 -0.82; O 148: 2.88 0.57 -0.70; O 77: 1.49 -0.91 2.08; O 125: 2.06 -2.16 -2.96; O 94: -0.16 -1.04 -4.60; O 82: 2.21 0.79 -3.79; Zn 63: -1.73 -0.08 -4.01; O 99: 1.32 2.35 1.16; Zn 52: 2.62 1.78 -2.18; O 124: -0.39 -3.20 -2.39; O 139: -1.80 0.04 2.55; Ga 12: 0.29 3.12 -0.13; O 126: 1.02 3.00 -1.86; Zn 59: -0.35 -1.22 3.04; Ga 17: 1.33 -3.51 -1.79; O 80: 2.07 -2.89 -0.18; Ga 35: 1.53 -2.73 1.54; Zn 68: -0.35 2.80 -3.63; O 123: -0.22 -3.00 2.15; O 158: -2.71 -1.82 -3.53; Zn 56: -1.21 -3.01 -4.10; Ga 31: -3.05 -1.98 -1.74; Ga 30: -1.31 1.69 3.24", "nuclei": [{"nucleus": "²H of atom 161", "is": "an H on metal", "neighbours_(and_how_many_O_each_metal_has)": "Zn at 1.62 Å (3 O), Ga at 1.70 Å (3 O); nearest O at 2.49 and 2.58 Å; H at 2.08 Å", "C_Q_MHz": {"r²SCAN": 0.087, "LAK": 0.09, "HSE06": 0.089}, "η": {"r²SCAN": 0.21, "LAK": 0.21, "HSE06": 0.21}}, {"nucleus": "²H of atom 162", "is": "an H on metal", "neighbours_(and_how_many_O_each_metal_has)": "Ga at 1.57 Å (3 O), Ga at 1.85 Å (3 O); nearest O at 2.51 and 2.72 Å; H at 2.08 Å", "C_Q_MHz": {"r²SCAN": 0.101, "LAK": 0.105, "HSE06": 0.103}, "η": {"r²SCAN": 0.06, "LAK": 0.06, "HSE06": 0.06}}, {"nucleus": "¹⁷O of atom 99", "is": "the most changed O within 4 Å", "neighbours_(and_how_many_O_each_metal_has)": "Ga at 1.82 Å (4 O), Ga at 1.83 Å (4 O), Zn at 2.05 Å (3 O)", "from_the_defect_Å": 2.93, "in_the_perfect_film": "Ga at 1.77 Å (4 O), Ga at 1.78 Å (4 O)", "moved_from_there_Å": 0.56, "in_the_perfect_film_in_r²SCAN": {"C_Q_MHz": -6.27, "η": 0.41}, "C_Q_MHz": {"r²SCAN": 5.54, "LAK": 5.15, "HSE06": 5.72}, "η": {"r²SCAN": 0.68, "LAK": 0.66, "HSE06": 0.71}}, {"nucleus": "⁶⁷Zn of atom 66", "is": "the nearest metal to an H on metal", "neighbours": "O at 1.91, 2.00 and 2.05 Å; H at 1.62 Å; nearest metal Zn at 2.82 Å", "from_the_defect_Å": 1.62, "in_the_perfect_film": "O at 1.90, 1.94, 2.06 and 2.10 Å; nearest metal Ga at 2.81 Å", "moved_from_there_Å": 1.27, "in_the_perfect_film_in_r²SCAN": {"C_Q_MHz": 23.0, "η": 0.46}, "C_Q_MHz": {"r²SCAN": -17.2, "LAK": -17.4, "HSE06": -17.6}, "η": {"r²SCAN": 0.24, "LAK": 0.28, "HSE06": 0.29}}, {"nucleus": "⁷¹Ga of atom 19", "is": "the nearest metal to an H on metal", "neighbours": "O at 1.80, 1.85 and 1.87 Å; H at 1.57 Å; nearest metal Zn at 3.00 Å", "from_the_defect_Å": 1.57, "in_the_perfect_film": "O at 1.81, 1.85, 1.86 and 1.87 Å; nearest metal Zn at 3.02 Å", "moved_from_there_Å": 0.12, "in_the_perfect_film_in_r²SCAN": {"C_Q_MHz": 9.2, "η": 0.69}, "C_Q_MHz": {"r²SCAN": -8.8, "LAK": -8.8, "HSE06": -9.2}, "η": {"r²SCAN": 0.58, "LAK": 0.56, "HSE06": 0.49}}], "other_atoms_within_4_Å": {"columns": "the atom (and its neighbours), its distance from the defect in Å, C_Q in MHz in the perfect film in r²SCAN, the same here in r²SCAN, LAK and HSE06, and η here in r²SCAN", "rows": ["Ga 28 (3 O and 2 H, was 4 O) 1.70 -7.7 15.0 15.0 16.0 0.57", "O 115 (Ga3) 2.49 5.15 6.12 5.78 6.28 0.20", "O 103 (GaZn2) 2.51 4.10 4.99 4.65 5.13 0.30", "O 119 (Ga2Zn) 2.58 3.77 4.41 4.04 4.61 0.55", "O 148 (GaZn2) 2.69 5.04 5.28 4.85 5.49 0.35", "O 77 (GaZn3) 2.72 -1.46 2.44 2.33 2.53 0.75", "O 125 (Ga2Zn) 2.72 4.29 4.53 4.12 4.79 0.49", "O 94 (Ga2Zn2) 2.72 4.67 4.28 4.09 4.38 0.43", "O 82 (Ga2Zn) 2.80 5.12 5.26 4.91 5.46 0.16", "Zn 63 (4 O) 2.86 24.9 22.6 23.0 23.1 0.51", "Zn 52 (4 O) 3.01 21.5 19.2 19.4 19.6 0.31", "O 124 (Ga2Zn) 3.02 -3.48 -3.25 -2.98 -3.39 0.93", "O 139 (Ga2Zn) 3.12 5.38 5.29 5.05 5.39 0.74", "Ga 12 (4 O) 3.13 -17.3 -11.2 -11.3 -11.8 0.73", "O 126 (GaZn3) 3.26 -2.87 -2.65 -2.63 -2.73 0.59", "Zn 59 (4 O) 3.30 19.2 -18.2 -18.5 -18.9 0.86", "Ga 17 (5 O) 3.38 -21.3 -19.0 -19.2 -19.9 0.78", "O 80 (Ga2Zn, was Ga2Zn2) 3.43 -1.96 5.10 4.76 5.26 0.52", "Ga 35 (4 O) 3.48 21.0 16.3 16.3 17.0 0.62", "Zn 68 (4 O) 3.54 22.1 25.1 25.6 25.6 0.56", "O 123 (Ga2Zn) 3.70 4.76 4.74 4.35 4.97 0.62", "O 158 (GaZn3) 3.71 -3.24 -3.11 -2.94 -3.23 0.23", "Zn 56 (5 O) 3.74 -31.9 -31.9 -32.2 -33.5 0.80", "Ga 31 (4 O) 3.78 -12.1 12.8 12.9 13.4 0.94", "Ga 30 (4 O) 3.88 13.3 14.5 14.5 14.9 0.70"]}, "run_times": ["r²SCAN ground state, with core levels and field gradients, in VASP, 2 runs (162 to 163 atoms): 551 to 629 s each on 16 vCPUs (AMD EPYC, Intel Xeon).", "LAK ground state, with core levels and field gradients, in VASP (163 atoms): 675 s on 16 vCPUs (AMD EPYC).", "HSE06 ground state, with core levels and field gradients, in VASP (163 atoms): 5,291 s on 16 vCPUs (AMD EPYC)."]}